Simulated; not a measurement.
{"formula": "Cu2MnSnTe2Se2", "space_group": "C2", "property": "electric field gradients and quadrupole couplings", "method": {"name": "r²SCAN+rVV10", "program": "dft", "known_error": "In our tests on 74 crystals, none a known magnet or with a U, 83 quadrupole couplings lay typically 10% from the measured ones, but small ones can be far off, and in four salts with nearly degenerate d orbitals Fe's Mössbauer splittings were mostly 1.6 to 3 times too large."}, "notes": ["The gradients are for atoms at rest. Vzz is the tensor's principal value of largest size. A coupling is the size of eQVzz/h, for the isotope's tabulated quadrupole moment Q (Stone, IAEA, INDC(NDS)-0833, 2021).", "Spin–orbit coupling is left out, which can move the gradients at and beside Sn and Te. In our tests it moved some heavy elements' by next to nothing, and Bi's in Bi₂Se₃ by over half.", "The gradients are those of the magnetic state, whose order, uneven filling of the orbitals or slight distortion can give a site a gradient or an asymmetry that the structure's symmetry forbids. Where it makes a site's atoms differ, the largest is given. An NQR line leaves out the hyperfine field of that order, which would split it.", "The remaining notes are on the crystal's structure and ground state.", "r²SCAN+rVV10 can choose the wrong magnetic order, or give one to a crystal that really has none."], "caution": "Some of these results are doubtful; see the notes after them.", "structure": {"cell": {"a": 13.155, "b": 5.941, "c": 5.935, "beta": 116.25}, "sites": [["Cu", "4c", 0.2499, 0, 0.2749], ["Mn", "2a", 0, 0.4722, 0], ["Sn", "2b", 0, 0.0193, 0.5], ["Te", "4c", 0.1394, 0.7454, 0.8947], ["Se", "4c", 0.136, 0.2555, 0.3815]], "relaxed_in": "r²SCAN+rVV10", "starting_structure": "a calculated one from the Open Quantum Materials Database"}, "values": {"sites": {"Cu": {"Vzz_1e21_V_per_m2": -1.07, "asymmetry": 0.24, "Vzz_axis": "at 36° to its shortest bond (to Se)", "isotope": "63Cu", "quadrupole_coupling_size_MHz": 5.68, "highest_NQR_line_MHz": 2.87}, "Mn": {"Vzz_1e21_V_per_m2": -1.54, "asymmetry": 0.83, "isotope": "55Mn", "quadrupole_coupling_size_MHz": 12.3, "highest_NQR_line_MHz": 3.35}, "Sn": {"Vzz_1e21_V_per_m2": -2.76, "asymmetry": 0.7}, "Te": {"Vzz_1e21_V_per_m2": 42.8, "asymmetry": 0.02}, "Se": {"Vzz_1e21_V_per_m2": 24.8, "asymmetry": 0.05}}}, "ground_state": {"method": "r²SCAN+rVV10", "program": "dft", "energy_above_hull_meV_per_atom": 54, "magnetic_order": "antiferromagnetic"}, "notes_on_the_results": {"notes": ["By Löwdin's projections, Cu's d orbitals hold 9.82 electrons, and dxy + dx²−y² − (dxz + dyz)/2 − dz² is −0.01, with z along the axis of Vzz. These counts move charge from anions to cations, so they compare only between sites with like neighbours, and to about 0.03 electron. A positive imbalance makes Vzz more positive, but uneven p orbitals, which aren't counted, often outweigh it.", "Where the asymmetry is near 1, Vzz's sign and axis say little.", "The remaining notes are on the crystal's structure and ground state.", "The ground state's band edges weren't searched for again with spin–orbit coupling, so its gap with that may be too wide.", "Calculated moments can open a gap as narrow as this crystal's in one that is really a metal, as r²SCAN's do in TaSe₂, though a real gap may also be wider."]}, "run_times": {"this_property": ["r²SCAN+rVV10 single point with electric field gradients (16 atoms, 240 k-points, spin-polarised): 2.3 min on 16 vCPUs (AMD EPYC).", "r²SCAN+rVV10 single point (16 atoms, 240 k-points, spin-polarised): 2.4 min on 16 vCPUs (AMD EPYC).", "Together these used 76 vCPU-minutes."]}}